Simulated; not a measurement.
{"formula": "Sr4Cu2O7", "space_group": "P2_1/c", "property": "lattice thermal conductivity", "of": {"temperature_K": 300}, "method": {"name": "the phonons' Boltzmann equation with three-phonon, four-phonon and isotope scattering, and wave-like tunnelling between branches, on forces from r²SCAN", "program": "The DFT code, phono3py 4.13 and FourPhonon 1.3, with our own scripts for the force constants", "known_error": "In our test of r²SCAN near 300 K on 44 crystals that are bonded in three dimensions, it lay typically 13% above single crystals' measured values and 50% above polycrystals', and one in ten was off by a factor of 2."}, "notes": ["The crystal is taken as perfectly ordered, and any mixing of its elements on one kind of site, as in a solid solution, would usually lower the conductivity, and greatly if their masses differ widely.", "The conductivity is a mean over directions, for the perfect lattice as it is at 0 K, whether or not that survives to this temperature.", "The force constants were fitted to the forces in 70 randomly displaced supercells, with Born charges found by perturbation theory with r²SCAN.", "The strongest bonds set the cubic forces' share, which says little of a loosely held atom.", "The carriers' medians are weighted by the heat that each mode carries, and that of the free path needn't be the product of the other two. These medians follow whichever modes still carry the heat, so more scattering can raise them.", "Branches are counted from the lowest at each wavevector.", "The phonons' mesh has 245 wavevectors, and a listed mode's share of the heat is that of all its equivalent wavevectors together. The modes nearest Γ also stand for the longer waves that the mesh misses, so their shares, and those of the lowest frequencies, depend on the mesh.", "Tunnelling between branches is in the conductivity, and is left out of the shares of the heat and of the medians.", "An element's sites are numbered in the order in which the structure lists them.", "Wavevectors q are in the reciprocal axes of the conventional cell.", "The remaining notes are on the crystal's structure and ground state.", "In our tests on oxides and fluorides of Cu or Ag that is beyond divalent, the gap in r²SCAN was typically 45 to 65% narrower than HSE06's, which may itself be too wide."], "structure": {"cell": {"a": 6.711, "b": 5.449, "c": 10.74, "beta": 113.7}, "sites": [["Sr", "4e", 0.2876, 0.2247, 0.2051], ["Sr", "4e", 0.2876, 0.7339, 0.4397], ["Cu", "4e", 0.0006, 0.2437, 0.3831], ["O", "2a", 0, 0, 0], ["O", "4e", 0.0007, 0.5066, 0.7749], ["O", "4e", 0.3081, 0.7277, 0.1892], ["O", "4e", 0.3092, 0.2361, 0.4646]], "relaxed_in": "r²SCAN", "starting_structure": "a calculated one from the Materials Project"}, "values": {"conductivity_W_per_m_K": 4.0, "conductivity_by_axis_W_per_m_K": {"a": 4.5, "b": 3.5, "c": 3.8}, "isotopically_pure_conductivity_W_per_m_K": 4.0, "conductivity_in_100_nm_grains_W_per_m_K": 2.8, "conductivity_by_axis_within_one_100_nm_grain_W_per_m_K": {"a": 3.1, "b": 2.6, "c": 2.8}, "frequency_below_which_heat_is_carried_in_100_nm_grains_cm-1": {"50%": 69, "90%": 181}, "percent_of_heat_by_the_lowest_three_branches_in_100_nm_grains": 62, "lattice_thermal_diffusivity_mm2_per_s": 1.6, "isochoric_heat_capacity_MJ_per_m3_K": 2.5, "heat_carriers": {"median_free_path_nm": 35, "median_speed_km_per_s": 3.2, "median_lifetime_ps": 9.4, "percent_of_heat_capacity_that_carries_half_the_heat": 0.54}, "frequency_below_which_heat_is_carried_cm-1": {"50%": 62, "90%": 146}, "percent_of_heat_by_frequency_cm-1": {"0 to 50": 38, "50 to 100": 44, "100 to 150": 8, "150 to 200": 4, "200 to 250": 1, "250 to 300": 1, "over 300": 5}, "percent_of_heat_by_branch": {"1": 21, "2": 26, "3": 25, "4": 5, "5": 5, "6": 1, "7 to 78": 16}, "modes_that_carry_the_most_heat": [{"branch": 3, "at": "q = (1/7, 0, −1/5)", "equivalent_wavevectors": 2, "frequency_cm-1": 47, "speed_km_per_s": 5.8, "lifetime_ps": 22, "percent_of_heat": 3.4}, {"branch": 3, "at": "q = (1/7, 0, 0)", "equivalent_wavevectors": 2, "frequency_cm-1": 50, "speed_km_per_s": 6.3, "lifetime_ps": 17, "percent_of_heat": 3.0}, {"branch": 3, "at": "q = (1/7, 1/7, 0)", "equivalent_wavevectors": 4, "frequency_cm-1": 67, "speed_km_per_s": 5.5, "lifetime_ps": 12, "percent_of_heat": 3.0}, {"branch": 2, "at": "q = (1/7, 0, 0)", "equivalent_wavevectors": 2, "frequency_cm-1": 26, "speed_km_per_s": 3.2, "lifetime_ps": 63, "percent_of_heat": 2.9}, {"branch": 3, "at": "q = (0, 0, 1/5)", "equivalent_wavevectors": 2, "frequency_cm-1": 38, "speed_km_per_s": 5.6, "lifetime_ps": 22, "percent_of_heat": 2.7}, {"branch": 1, "at": "q = (1/7, 0, 0)", "equivalent_wavevectors": 2, "frequency_cm-1": 24, "speed_km_per_s": 3.1, "lifetime_ps": 61, "percent_of_heat": 2.6}, {"branch": 3, "at": "q = (0, 1/7, 1/5)", "equivalent_wavevectors": 4, "frequency_cm-1": 63, "speed_km_per_s": 5.4, "lifetime_ps": 10.0, "percent_of_heat": 2.5}, {"branch": 3, "at": "q = (1/7, 1/7, −1/5)", "equivalent_wavevectors": 4, "frequency_cm-1": 68, "speed_km_per_s": 5.5, "lifetime_ps": 9.4, "percent_of_heat": 2.4}], "heat_capacity_weighted_anharmonic_linewidth_percent_of_frequency": 2.8, "cubic_forces_at_classical_thermal_displacements_percent_of_harmonic": 17, "four_phonon_percent_of_heat_carrying_phonons_scattering": 6, "tunnelling_percent_of_conductivity": 10}, "ground_state": {"method": "r²SCAN", "program": "dft", "energy_above_hull_meV_per_atom": 0, "magnetic_order": "none"}, "notes_on_the_results": {"notes": ["The conductivity would be 7% higher without four-phonon scattering, and unchanged in the relaxation-time approximation.", "Our own correction for the longest sound waves, which phono3py's mesh samples poorly, gives 16% of the conductivity.", "The grains' walls are taken to scatter every phonon. The conductivity in grains includes 0.39 W/(m K) of tunnelling, which was calculated again with the walls' scattering added to the modes' widths. The values by axis within one grain include tunnelling.", "Tunnelling isn't calculated again for the mean values without four-phonon scattering and with one isotope of each element, but is held at 0.39 W/(m K).", "By the fitted force constants, the lowest optical mode at Γ is 94 cm⁻¹, moving the atoms mostly along b, with 83% of its kinetic energy on Sr (68% on Sr1 and 14% on Sr2) and 12% on Cu; and the lowest mode of the waves that double the cell, at q = (0, 0, 1/2), is 54 cm⁻¹, moving the atoms mostly along a, with 62% of its kinetic energy on Sr (31% on Sr1 and 31% on Sr2), 19% on Cu and 18% on O. A mode can be low because its atoms are heavy, so these shares needn't show which atom is held most loosely.", "A separate calculation of its harmonic spectrum, by frozen waves, found no imaginary mode at its own wavevectors."]}, "run_times": {"this_property": ["Drawing of randomly displaced supercells: 3 s on 4 vCPUs (AMD EPYC).", "r²SCAN single point, 74 runs: from 17 s (78 atoms, 6 k-points) to 1.8 min (130 atoms, 12 k-points) on 16 vCPUs, summing to 48 min.", "r²SCAN DFPT permittivity and Born charges with their ground state (26 atoms, 72 k-points, further k-points of its own for the field's response): 43 s on 16 vCPUs (AMD EPYC).", "phono3py and FourPhonon, phonon Boltzmann transport with three-phonon scattering and randomly sampled four-phonon processes, after a fit of force constants to given forces (26 atoms, 245 three-phonon q-points): 7.6 min on 16 vCPUs (Intel Xeon).", "Together these used 15 vCPU-hours."]}}